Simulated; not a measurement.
{"formula": "Na3PaSn2S6", "space_group": "C2/m", "property": "Bader charges", "method": {"name": "r²SCAN, with Bader's analysis of the density", "program": "our DFT code", "known_error": "In our tests on over 100 crystals, our DFT code's and VASP's mean charges of an element differed by 0.01 e in the median, and by about 0.3 e at most, in perchlorates, where our DFT code's match a calculation with all the electrons."}, "notes": ["A Bader charge is not an oxidation state: in a salt it's usually smaller, and in an alloy it also counts how the atoms share the space.", "Our own script averages the atoms' charges, and gives any maximum of the density on a bond between two like atoms of a non-metal or metalloid to those atoms.", "The values leave out spin–orbit coupling.", "The remaining notes are on the crystal's structure and ground state.", "Few compounds of Pa have been made, so a missing competing phase is likelier than usual.", "The gap in r²SCAN is typically 20 to 30% too narrow, by our tests.", "With spin–orbit coupling a gap in r²SCAN is usually too narrow, so it needn't be nearer the real one than the gap without."], "values": {"mean_charges_e": {"Na": 0.87, "Pa": 2.31, "Sn": 1.11, "S": -1.19}, "mean_basin_volumes_Å3": {"Na": 9.7, "Pa": 18.9, "Sn": 22.3, "S": 32.2}}, "structure": {"cell": {"a": 7.142, "b": 12.379, "c": 6.895, "beta": 110.37}, "sites": [["Na", "2a", 0, 0, 0], ["Na", "4g", 0, 0.3268, 0], ["Pa", "2d", 0, 0.5, 0.5], ["Sn", "4h", 0, 0.1651, 0.5], ["S", "4i", 0.2662, 0, 0.7273], ["S", "8j", 0.2324, 0.3452, 0.7313]], "relaxed_in": "r²SCAN", "starting_structure": "a calculated one from the Alexandria database"}, "ground_state": {"method": "r²SCAN", "program": "our DFT code", "energy_above_hull_meV_per_atom": 19, "magnetic_order": "none"}, "run_times": {"this_property": ["Our DFT code, r²SCAN single point with Bader charges (12 atoms, 135 k-points): 42 s on 4 vCPUs (Intel Xeon)."]}}